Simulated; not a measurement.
{"formula": "NaSi2N3", "space_group": "Cmc2_1", "property": "phonon spectrum", "method": {"name": "harmonic phonons by finite displacements in r²SCAN", "program": "The DFT code for the forces and phonopy 4.13 for the interpolation, with our own scripts for the force constants and sums", "known_error": "In our tests of r²SCAN on insulators without moments, the highest optical frequency at Γ, without any longitudinal shift, was typically 1.3% from the measured one (91 crystals) and the entropy at 298 K 1.2% (62), with nine in ten within about 6 and 4%, but one soft polar mode was 30% too low."}, "notes": ["The force constants are from frozen waves at 8 distinct wavevectors, on a superlattice that is at least 10 Å across.", "The LO–TO splitting is from Born charges and ε∞ found by perturbation theory with r²SCAN.", "The optical frequencies at Γ are without the shift of the longitudinal modes.", "The sums over the modes are given whether or not the crystal survives to each temperature, and leave out anharmonicity and thermal expansion.", "An instability between the calculated wavevectors could be missed, as could a weak one to a uniform strain.", "The Debye temperature is that of a Debye spectrum with the same mean frequency, and can lie far from the usual one, which rests on the sound waves.", "The dispersion's lines are in the reciprocal axes of the conventional cell, and run from Γ up to the wave that doubles the primitive cell. A point with * is interpolated, which is least sure for the lowest branches, and can make a real mode imaginary. At ζ = 0 the longitudinal modes have their shift for that direction.", "Wavevectors q are in the reciprocal axes of the conventional cell.", "The remaining notes are on the crystal's structure and ground state.", "The gap in r²SCAN is typically 20 to 30% too narrow, by our tests."], "values": {"has_imaginary_modes": false, "highest_frequency_cm-1": 1262, "optical_frequencies_at_gamma_cm-1": [203, 209, 223, 227, 241, 255, 273, 299, 304, 326, 403, 426, 431, 436, 447, 457, 525, 527, 587, 614, 670, 679, 726, 791, 817, 831, 835, 866, 914, 917, 920, 1119, 1120], "highest_longitudinal_frequency_at_gamma_cm-1": 1262, "frequencies_at_zone_boundary_cm-1": {"q = (1, 0, 0)": [97, 145, 172, 186, 224, 229, 230, 233, 302, 323, 323, 350, 352, 352, 402, 434, 437, 469, 477, 480, 495, 589, 597, 660, 662, 711, 788, 827, 849, 857, 863, 893, 953, 1004, 1116, 1252], "q = (1/2, 1/2, 0)": [144, 155, 183, 191, 209, 209, 243, 274, 281, 281, 312, 347, 355, 366, 408, 424, 433, 461, 469, 474, 526, 574, 634, 638, 683, 704, 803, 810, 873, 882, 895, 898, 940, 982, 1138, 1176], "q = (0, 0, 1/2)": [164, 164, 177, 177, 193, 193, 256, 256, 265, 265, 299, 299, 348, 348, 356, 356, 469, 469, 510, 510, 536, 536, 668, 668, 714, 714, 813, 813, 843, 843, 912, 912, 980, 980, 1116, 1116], "q = (1/2, 1/2, 1/2)": [169, 169, 193, 193, 212, 212, 252, 252, 294, 294, 345, 345, 374, 374, 404, 404, 432, 432, 450, 450, 534, 534, 631, 631, 725, 725, 832, 832, 836, 836, 916, 916, 974, 974, 1139, 1139], "q = (1, 0, 1/2)": [194, 194, 196, 196, 226, 226, 273, 273, 274, 274, 338, 338, 355, 355, 398, 398, 414, 414, 469, 469, 531, 531, 667, 667, 703, 703, 819, 819, 832, 832, 905, 905, 970, 970, 1168, 1168]}, "dispersion_cm-1": {"(ζ, 0, 0)": {"ζ = 0": [0, 0, 0, 203, 209, 223, 227, 241, 270, 273, 299, 304, 326, 403, 426, 432, 436, 447, 457, 525, 567, 587, 618, 670, 679, 726, 791, 831, 835, 849, 866, 914, 920, 967, 1120, 1262], "ζ = 1/2*": [80, 94, 191, 197, 199, 228, 228, 231, 257, 263, 308, 326, 366, 377, 395, 424, 442, 457, 477, 500, 549, 597, 597, 663, 671, 718, 792, 831, 840, 853, 867, 901, 941, 989, 1117, 1254], "ζ = 1": [97, 145, 172, 186, 224, 229, 230, 233, 302, 323, 323, 350, 352, 352, 402, 434, 437, 469, 477, 480, 495, 589, 597, 660, 662, 711, 788, 827, 849, 857, 863, 893, 953, 1004, 1116, 1252]}, "(0, ζ, 0)": {"ζ = 0": [0, 0, 0, 203, 209, 223, 230, 245, 255, 273, 302, 304, 326, 408, 426, 431, 436, 447, 495, 525, 527, 587, 614, 674, 679, 726, 791, 817, 831, 866, 913, 917, 920, 1039, 1119, 1120], "ζ = 1/2*": [148, 150, 176, 198, 205, 213, 253, 274, 287, 290, 302, 340, 350, 372, 383, 425, 451, 467, 484, 487, 523, 547, 628, 640, 683, 713, 800, 813, 852, 892, 895, 910, 923, 1011, 1111, 1183], "ζ = 1": [97, 145, 172, 186, 224, 229, 230, 233, 302, 323, 323, 350, 352, 352, 402, 434, 437, 469, 477, 480, 495, 589, 597, 660, 662, 711, 788, 827, 849, 857, 863, 893, 953, 1004, 1116, 1252]}, "(0, 0, ζ)": {"ζ = 0": [0, 0, 0, 203, 211, 227, 229, 241, 255, 274, 299, 306, 326, 403, 431, 436, 447, 451, 457, 527, 541, 587, 614, 670, 679, 728, 817, 831, 835, 848, 914, 917, 920, 1023, 1119, 1120], "ζ = 1/4*": [87, 109, 172, 197, 204, 209, 221, 250, 254, 292, 293, 303, 306, 387, 388, 392, 454, 467, 473, 532, 537, 598, 633, 644, 705, 722, 815, 824, 838, 845, 915, 915, 936, 1016, 1116, 1120], "ζ = 1/2": [164, 164, 177, 177, 193, 193, 256, 256, 265, 265, 299, 299, 348, 348, 356, 356, 469, 469, 510, 510, 536, 536, 668, 668, 714, 714, 813, 813, 843, 843, 912, 912, 980, 980, 1116, 1116]}}, "density_of_states": {"bin_width_cm-1": 100, "percent_of_modes": [0, 10, 17, 14, 14, 6, 7, 5, 12, 9, 0, 5, 1]}, "mean_frequency_cm-1": 538, "mean_frequency_by_element_cm-1": {"Na": 221, "Si": 537, "N": 643}, "debye_temperature_of_the_mean_frequency_K": 1031, "widest_gap_cm-1": 72, "branch_groups": [{"branches": 26, "range_cm-1": [0, 732], "kinetic_energy_percent": {"Si": 39, "N": 38, "Na": 23}}, {"branches": 8, "range_cm-1": [788, 1039], "kinetic_energy_percent": {"N": 81, "Si": 19}}, {"branches": 2, "range_cm-1": [1111, 1262], "kinetic_energy_percent": {"N": 83, "Si": 17}}], "zero_point_energy_meV_per_atom": 100.0, "vibrational_free_energy_meV_per_atom": {"50 K": 100, "100 K": 99, "200 K": 95, "298 K": 86, "600 K": 27, "1000 K": -101}, "vibrational_entropy_J_per_K_mol_atoms": {"50 K": 0.2, "100 K": 1.7, "200 K": 6.8, "298 K": 11.9, "600 K": 24.8, "1000 K": 36.3}, "isochoric_heat_capacity_J_per_K_mol_atoms": {"50 K": 0.8, "100 K": 4.2, "200 K": 10.7, "298 K": 15.1, "600 K": 21.2, "1000 K": 23.4}, "isochoric_specific_heat_at_298_K_J_per_g_K": 0.747, "mean_on_site_force_constant_N_per_m": {"Na": 71, "Si": 572, "N": 414}, "rms_displacement_along_one_axis_at_298_K_Å": {"Na": 0.091, "Si": 0.051, "N": 0.064}, "rms_displacement_along_one_axis_at_0_K_Å": {"Na": 0.059, "Si": 0.038, "N": 0.05}, "rms_displacement_by_axis_at_298_K_Å": {"Na": {"a": 0.09, "b": 0.092, "c": 0.089}, "Si": {"a": 0.051, "b": 0.052, "c": 0.05}, "N": {"a": 0.064, "b": 0.065, "c": 0.064}}}, "structure": {"cell": {"a": 9.453, "b": 5.489, "c": 4.875}, "sites": [["Na", "4a", 0, 0.1638, 0], ["Si", "8b", 0.1708, 0.3462, 0.4728], ["N", "4a", 0, 0.2735, 0.5152], ["N", "8b", 0.2192, 0.3747, 0.1253]], "relaxed_in": "r²SCAN", "starting_structure": "a calculated one from the Materials Project"}, "ground_state": {"method": "r²SCAN", "program": "dft", "energy_above_hull_meV_per_atom": 0, "magnetic_order": "none"}, "notes_on_the_results": {"notes": ["The zone's boundary is listed only where a wave doubles the cell. The softest mode there has 39% of its kinetic energy on N, 37% on Si and 24% on Na. N moves furthest."]}, "run_times": {"this_property": ["r²SCAN single point, 21 runs (12 atoms, 128 k-points): 13 to 21 s each on 4 vCPUs (AMD EPYC), summing to 6.1 min.", "r²SCAN single point, 104 runs: from 9 s (24 atoms, 64 k-points) to 37 s (48 atoms, 32 k-points) on 16 vCPUs (AMD EPYC), summing to 26 min.", "r²SCAN DFPT permittivity and Born charges with their ground state (12 atoms, 72 k-points, further k-points of its own for the field's response): 8 s on 16 vCPUs (AMD EPYC).", "phonopy, phonon spectrum and thermal properties from given force constants (12 atoms): 4 s on 4 vCPUs (AMD EPYC).", "phonopy, phonon density of states from given force constants (12 atoms): 3 s on 4 vCPUs (AMD EPYC).", "phonopy, phonon dispersion from given force constants (12 atoms): 2 s on 4 vCPUs (AMD EPYC).", "Together these used 7.5 vCPU-hours."]}}